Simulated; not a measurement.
{"formula": "ZrMn5Al", "space_group": "Pnma", "property": "Bader charges", "method": {"name": "r²SCAN, with Bader's analysis of the density", "program": "our DFT code", "known_error": "In our tests on over 100 crystals, our DFT code's and VASP's mean charges of an element differed by 0.01 e in the median, and by about 0.3 e at most, in perchlorates, where our DFT code's match a calculation with all the electrons."}, "notes": ["Sites are numbered by element in the order of the structure's list, and are given only where an element's atoms differ by 0.05 e or more.", "A Bader charge is not an oxidation state: in a salt it's usually smaller, and in an alloy it also counts how the atoms share the space.", "Our own script averages the atoms' charges, and gives any maximum of the density on a bond between two like atoms of a non-metal or metalloid to those atoms.", "Electrons between the atoms, as in an electride, count as an atom's unless the density has a maximum there.", "The remaining notes are on the crystal's structure and ground state.", "A non-collinear magnetic order, of which none was calculated, may be lower.", "r²SCAN can give a metal moments that are too large, or that the real one lacks, and can choose the wrong order.", "r²SCAN's large moments on Mn made several metals' volumes over 5% too large in our tests."], "caution": "The crystal's structure or ground state is in some doubt; see the notes after the results.", "values": {"mean_charges_e": {"Zr": 1.35, "Mn": -0.38, "Al": 0.57}, "charges_of_unlike_sites_e": {"Mn1": -0.27, "Mn2": -0.36, "Mn3": -0.39, "Mn4": -0.46}, "mean_basin_volumes_Å3": {"Zr": 15.6, "Mn": 15.3, "Al": 12.9}}, "structure": {"cell": {"a": 8.005, "b": 5.003, "c": 10.467}, "sites": [["Zr", "4c", 0.2377, 0.25, 0.076], ["Mn", "4c", 0.0949, 0.25, 0.5145], ["Mn", "4c", 0.1931, 0.25, 0.7549], ["Mn", "4c", 0.4492, 0.25, 0.5915], ["Mn", "8d", 0.0628, 0.0046, 0.3157], ["Al", "4c", 0.3665, 0.25, 0.3511]], "relaxed_in": "r²SCAN", "starting_structure": "a calculated one from the Alexandria database"}, "ground_state": {"method": "r²SCAN", "program": "our DFT code", "energy_above_hull_meV_per_atom": 83, "magnetic_order": "ferrimagnetic"}, "notes_on_the_results": {"notes": ["The remaining notes are on the crystal's structure and ground state.", "Against the structure on which the magnetic orders were first compared, the lowest one's relaxation strains the crystal by up to 1.5% and shifts atoms by up to 0.15 Å."]}, "run_times": {"this_property": ["Our DFT code, r²SCAN single point with Bader charges (28 atoms, 216 k-points, spin-polarised): 3.1 min on 16 vCPUs (Intel Xeon)."]}}